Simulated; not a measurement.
{"formula": "RbLuSe2", "space_group": "R-3m", "property": "large polarons", "method": {"name": "r²SCAN+rVV10, by Fröhlich's model and Feynman's solution of it, from the band masses, the Born charges and the vibrations at Γ, with the response to a field in r²SCAN", "program": "dft", "known_error": "In our tests on six simple semiconductors and halides, the electrons' coupling lay within 20% of the value that follows from measurements in five (listed by Devreese, arXiv:cond-mat/0004497) and was half of it in CuCl (whose measured phonon we took from memory), and holes, edges of d or f bands and compounds of Pb, Bi or Po weren't tested."}, "notes": ["Spin–orbit coupling is left out. Where an edge is made of the levels of Se, other than s levels, it can change that carrier's mass severalfold, and the other values change with the mass.", "Masses are in electron masses, at the polar phonons' energy from each band edge, and α is the Fröhlich coupling. The model leaves out short-range forces, which can trap a carrier whatever its α.", "Here k is in the reciprocal vectors of the cell that is given.", "The remaining notes are on the crystal's structure and ground state.", "The gap in r²SCAN+rVV10 is typically 20 to 30% too narrow, by our tests."], "structure": {"cell": {"a": 4.113, "c": 23.645}, "sites": [["Rb", "3a", 0, 0, 0], ["Lu", "3b", 0, 0, 0.5], ["Se", "6c", 0, 0, 0.2314]], "relaxed_in": "r²SCAN+rVV10", "starting_structure": "a measured one from the Crystallography Open Database"}, "values": {"electron_frohlich_coupling": 1.84, "electron_polaron_binding_meV": 44, "electron_polaron_mass_m_e": 0.71, "hole_frohlich_coupling": 2.0, "hole_polaron_binding_meV": 48, "hole_polaron_mass_m_e": 0.93, "mean_longitudinal_polar_phonon_meV": 24}, "ground_state": {"method": "r²SCAN+rVV10", "program": "dft", "energy_above_hull_meV_per_atom": 0, "magnetic_order": "none"}, "notes_on_the_results": {"notes": ["ε∞ is 5.05 and ε₀ is 10.9, and 1/ε∞ − 1/ε₀, as a mean over directions, is 0.104. The longitudinal polar modes that screen most lie between 20 and 25 meV.", "Electrons, at the zone-boundary point k = (0, 0.5, 1): the conductivity mass is 0.47, and α uses ⟨√m⟩² = 0.54. Summed over the polar modes, α is 1.84, and with a mean phonon of 24 meV the length √(ħ/2mω) is 17.3 Å. The polaron is bound by 44.5 meV, and its mass is 0.71. With the band's anisotropy, the coupling is taken to add to the polaron's mass as α = 2.15 would in a round band. By direction and band, the masses run from about 0.27 to 1.7 or more, so one mass stands for them only roughly.", "Holes, at Γ: the conductivity mass is 0.58, and α uses ⟨√m⟩² = 0.63, over 2 bands. Summed over the polar modes, α is 2.00, and with a mean phonon of 23 meV the length √(ħ/2mω) is 16.0 Å. The polaron is bound by 48.1 meV, and its mass is 0.93. With the band's anisotropy, the coupling is taken to add to the polaron's mass as α = 2.37 would in a round band. The bands' mixing, which is left out, would make the polaron heavier. By direction and band, the masses run from about 0.18 to 2.8 or more, so one mass stands for them only roughly."]}, "run_times": {"this_property": ["r²SCAN+rVV10 finite-difference Γ-point phonons with their ground state (4 atoms, 100 k-points): 30 s on 4 vCPUs (AMD EPYC).", "r²SCAN DFPT permittivity and Born charges with their ground state (4 atoms, 100 k-points, further k-points of its own for the field's response): 40 s on 4 vCPUs (AMD EPYC).", "r²SCAN+rVV10 single point with band energies, 2 runs (4 atoms, 100 k-points): 10 s (bands at 98 k-points) and 10 s (bands at 56 k-points) on 4 vCPUs (AMD EPYC).", "Together these used 6.0 vCPU-minutes."]}}